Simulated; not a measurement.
{"material": "Hf₂Ga on β-Ga₂O₃(100)", "family": "contacts to zinc oxide and gallium oxide", "design": {"semiconductor": "beta-Ga2O3", "face": "(100)", "contact": "Hf2Ga"}, "name": "Hf₂Ga on β-Ga₂O₃(100)", "semiconductor": "beta-Ga2O3", "semiconductor_face": "(100)", "contact": "Hf2Ga", "contact_structure": "relaxed from COD 1524524", "contact_space_group": "I4/mcm", "spin": "none, so any magnetic order is left out", "terminating_element": null, "segregated_element": null, "method": "Periodic cells of alternating semiconductor and contact, each with two interfaces and its own orientation of the contact, which takes the strain. The learned potential PET-MAD chose each cell's endings and arrangement. The DFT code then relaxed all but the semiconductor's middle in r²SCAN (PAW, 480 eV). A barrier joins r²SCAN's Fermi level to the bulk's HSE06 band edges through the electrostatic potential in that middle. It and the interface energy are means of the cell's two interfaces. The interface energy is against the bulk semiconductor and the strained contact, whose strain energy is the learned potential's, at the chemical potentials given, which are in the middle of any range that is left free, and against the pure element for any added atoms. That with no reservoir has each cell at the potentials that favour it least, of those that the two crystals allow. A relaxation has settled once its forces are under 0.12 eV/Å and the next step promises under 0.03 eV, or once they are under 0.35 eV/Å and two steps have gained under 0.03 eV.", "check_against_measurements": {"summary": "This method failed its comparison with measurements on such contacts. Against published electron barriers of 28 contacts on ZnO and β-Ga₂O₃, it was 0.57 eV off (root mean square), and 0.28 eV too low on average. The difference between two contacts was 0.75 eV off, which is worse than the 0.25 eV of predicting none, as it makes barriers vary with the metal far more than measured ones do. Compounds and interface energies are unchecked. That comparison came before the search was made to favour stoichiometric faces, and a rerun of most of its cases was still worse than predicting none. The calculated gaps of ZnO and β-Ga₂O₃ are only 2.50 and 4.19 eV, against a measured 3.35 (as quoted in Allen's thesis, University of Canterbury, 2008) and 4.88 (as quoted by Mock et al., Physical Review B 96, 245205, 2017), so hole barriers are probably too low. So these values are this method's, and aren't known to be a real contact's.", "properties": {}}, "notes": ["every interface is clean and at 0 K; the search lets the outer 3 to 4 Å of each crystal mix, which for a reactive metal can take up most or all of the contact, as that may be only 11 Å thick", "the search is short and can miss the lowest arrangement, and the barriers have no image lowering or band bending", "the k-mesh is shifted to leave out the zone's centre, so states at a band's very edge aren't sampled; a negative barrier means that the Fermi level lies in the band, and its size is rough", "in choosing the cells, any more or less O than a stoichiometric face has was priced at whichever end of the semiconductor's range of chemical potentials favours it least"], "caution": "Some of these results are doubtful; see the notes after them.", "electron_barrier_eV": 0.03, "hole_barrier_eV": 4.16, "hse06_band_gap_eV": 4.19, "interface_energy_J_per_m2": -2.22, "interface_energy_with_no_reservoir_J_per_m2": -1.43, "values_are": "means over the cells", "cells_without_a_result": 0, "barrier_standard_error_eV": 0.27, "barrier_standard_error_is": "from the 0.27 eV by which such a contact's cells usually scatter", "chemical_potentials_against_the_elements_eV": {"Ga": -0.7, "O": -3.01, "Hf": -0.35}, "cells": [{"contact_face": "(100)", "contact_strains_percent": [5.1, -4.5], "area_angstrom2": 70.6, "formula": "Ga82Hf33O113", "electron_barrier_eV": 0.03, "hole_barrier_eV": 4.16, "interface_energy_J_per_m2": -2.22, "k_mesh": [4, 4, 1], "largest_force_eV_per_angstrom": 0.114, "relaxation_settled": true, "thickest_mixed_layer_angstrom": 3.1, "contact_atoms": 45, "contact_atoms_over_3.6_angstrom_from_the_semiconductors": 10, "structure_from_the_learned_potential": {"lattice_angstrom": [[3.038, 5.808, 0.0], [-9.115, 5.808, 0.0], [2.838, 1.153, 40.519]], "species": ["O", "Ga", "Ga", "Ga", "O", "Ga", "Hf", "Hf", "Hf", "Ga", "Hf", "O", "Hf", "O", "O", "Hf", "Hf", "Ga", "Hf", "O", "O", "O", "O", "O", "O", "O", "Ga", "O", "O", "Ga", "O", "O", "Ga", "Ga", "Ga", "Ga", "Ga", "Ga", "O", "O", "O", "O", "O", "O", "O", "O", "Ga", "Ga", "Ga", "Ga", "Ga", "Ga", "Ga", "Ga", "O", "O", "O", "O", "O", "O", "O", "O", "O", "O", "O", "O", "O", "O", "O", "O", "Ga", "Ga", "Ga", "Ga", "Ga", "Ga", "Ga", "Ga", "O", "O", "O", "O", "O", "O", "O", "O", "Ga", "Ga", "Ga", "Ga", "Ga", "Ga", "Ga", "Ga", "O", "O", "O", "O", "O", "O", "O", "O", "O", "O", "O", "O", "O", "O", "O", "O", "Ga", "Ga", "Ga", "Ga", "Ga", "Ga", "Ga", "Ga", "O", "O", "O", "O", "O", "O", "O", "O", "Ga", "Ga", "Ga", "Ga", "Ga", "Ga", "Ga", "Ga", "O", "O", "O", "O", "O", "O", "O", "O", "O", "O", "O", "O", "O", "O", "O", "Ga", "O", "Ga", "Ga", "Ga", "Ga", "Ga", "Ga", "Ga", "O", "O", "O", "O", "O", "O", "O", "O", "Ga", "Ga", "Ga", "Ga", "Ga", "Ga", "Ga", "O", "O", "Ga", "O", "O", "O", "O", "O", "O", "O", "Ga", "O", "O", "Ga", "Hf", "Hf", "Ga", "O", "O", "O", "Hf", "Hf", "Hf", "Ga", "Hf", "O", "Hf", "O", "Hf", "O", "Hf", "Ga", "Ga", "Ga", "Ga", "Hf", "Hf", "Hf", "Hf", "Hf", "Hf", "Hf", "Hf", "Ga", "Ga", "Ga", "Ga", "Hf", "Hf", "Hf", "Hf", "Hf", "Hf", "Hf", "Hf"], "cartesian_positions_angstrom": [[-5.864, 4.841, -16.105], [0.302, 5.152, -16.488], [-6.33, 9.463, -16.369], [-1.886, 6.631, -16.286], [-3.428, 3.594, -15.94], [-4.3, 7.852, -16.331], [0.354, 2.637, -15.832], [-2.422, 1.738, -15.201], [-4.132, 5.357, -15.112], [-8.661, 5.864, -15.057], [-6.26, 7.564, -14.205], [-5.645, 5.753, -13.572], [-4.152, 10.3, -13.163], [-3.111, 2.759, -13.391], [-2.891, 5.606, -13.436], [1.579, 4.595, -13.44], [-1.703, 7.277, -13.331], [0.075, 1.921, -13.356], [-1.514, 4.101, -13.287], [-0.142, 5.77, -13.251], [-5.903, 9.048, -12.894], [-3.051, 8.701, -13.028], [1.694, 4.382, -11.246], [-4.388, 10.219, -11.115], [-1.549, 7.344, -11.141], [-1.699, 4.252, -11.18], [-0.042, 2.642, -10.988], [-7.478, 7.409, -10.938], [-4.525, 7.498, -10.939], [-6.065, 8.69, -10.862], [-4.566, 4.139, -10.921], [-1.688, 1.625, -10.855], [-3.024, 8.706, -10.745], [-3.102, 2.896, -10.7], [-4.541, 5.823, -10.08], [-7.549, 5.877, -9.918], [1.496, 5.788, -10.043], [-1.535, 5.766, -10.057], [-0.012, 0.042, -9.034], [0.001, 2.939, -9.062], [-0.035, 5.768, -9.05], [-3.03, 5.839, -9.036], [-6.01, 5.845, -8.978], [-6.061, 8.808, -8.963], [-3.033, 8.704, -8.866], [-3.07, 2.894, -8.84], [1.502, 2.936, -7.929], [-4.578, 8.736, -7.838], [-1.478, 2.911, -7.893], [-4.573, 2.94, -7.77], [-6.086, 11.558, -7.042], [-6.07, 5.762, -7.021], [-0.003, 5.736, -7.042], [-3.028, 5.738, -7.038], [1.509, 4.534, -7.051], [-1.508, 4.52, -7.031], [-4.559, 10.367, -7.029], [-4.553, 4.555, -6.956], [-7.601, 7.168, -6.958], [-1.507, 1.331, -6.938], [-4.558, 7.152, -6.902], [-1.52, 7.124, -6.899], [-3.034, 5.96, -5.074], [0.012, 5.957, -5.083], [-6.093, 5.968, -5.07], [0.002, 0.152, -5.084], [-3.038, 8.578, -4.931], [-3.038, 2.77, -4.931], [-6.076, 8.578, -4.931], [0.0, 2.77, -4.931], [-1.519, 7.369, -4.864], [-1.519, 1.561, -4.864], [-4.557, 7.369, -4.864], [-7.596, 7.369, -4.864], [-3.038, 4.38, -4.054], [0.0, 4.38, -4.054], [-6.076, 4.38, -4.054], [-6.076, 10.188, -4.054], [-1.519, 4.423, -3.02], [1.519, 4.423, -3.02], [-4.557, 4.423, -3.02], [-4.557, 10.231, -3.02], [-1.519, 7.234, -2.931], [-1.519, 1.426, -2.931], [-4.557, 7.234, -2.931], [-7.596, 7.234, -2.931], [0.0, 7.276, -1.897], [0.0, 1.469, -1.897], [-3.038, 7.276, -1.897], [-6.076, 7.276, -1.897], [-1.519, 4.288, -1.087], [1.519, 4.288, -1.087], [-4.557, 4.288, -1.087], [-4.557, 10.096, -1.087], [0.0, 3.079, -1.02], [-6.076, 8.886, -1.02], [-3.038, 3.079, -1.02], [-3.038, 8.886, -1.02], [0.0, 5.69, -0.913], [-6.076, 11.498, -0.913], [-3.038, 5.69, -0.913], [-6.076, 5.69, -0.913], [-1.519, 4.504, 0.913], [1.519, 4.504, 0.913], [-4.557, 4.504, 0.913], [-4.557, 10.312, 0.913], [-1.519, 7.116, 1.02], [-1.519, 1.308, 1.02], [-4.557, 7.116, 1.02], [-7.596, 7.116, 1.02], [0.0, 5.907, 1.087], [0.0, 0.099, 1.087], [-3.038, 5.907, 1.087], [-6.076, 5.907, 1.087], [-1.519, 2.918, 1.897], [1.519, 2.918, 1.897], [-4.557, 2.918, 1.897], [-4.557, 8.726, 1.897], [0.0, 2.961, 2.931], [-6.076, 8.769, 2.931], [-3.038, 2.961, 2.931], [-3.038, 8.769, 2.931], [0.0, 5.772, 3.02], [-6.076, 11.58, 3.02], [-3.038, 5.772, 3.02], [-6.076, 5.772, 3.02], [1.519, 5.814, 4.054], [-7.596, 5.814, 4.054], [-1.519, 5.814, 4.054], [-4.557, 5.814, 4.054], [0.0, 2.826, 4.864], [-6.076, 8.634, 4.864], [-3.038, 2.826, 4.864], [-3.038, 8.634, 4.864], [-7.596, 7.424, 4.931], [-4.557, 7.424, 4.931], [-1.519, 1.616, 4.931], [-1.519, 7.424, 4.931], [1.512, 4.237, 5.077], [-4.55, 10.047, 5.079], [-1.531, 4.243, 5.097], [-4.544, 4.236, 5.094], [-6.06, 8.857, 6.891], [-0.016, 3.045, 6.907], [-3.032, 8.845, 6.91], [-3.042, 3.038, 6.949], [-6.053, 5.634, 7.026], [-6.08, 11.443, 7.044], [-0.013, 5.648, 7.062], [1.508, 4.442, 7.02], [-3.057, 5.625, 7.122], [-4.546, 10.254, 7.035], [-1.528, 4.434, 7.066], [-4.565, 4.409, 7.076], [-6.059, 7.267, 7.808], [-0.013, 1.459, 7.848], [-3.037, 7.278, 7.87], [0.044, 7.259, 7.902], [-7.574, 7.268, 8.865], [-4.568, 7.362, 8.929], [-1.515, 7.357, 8.948], [-1.485, 1.485, 8.978], [1.514, 4.236, 8.962], [-4.521, 10.138, 9.02], [-1.536, 4.323, 9.071], [-4.643, 4.269, 9.129], [-6.083, 10.191, 9.927], [0.025, 4.203, 10.03], [-3.078, 4.278, 10.057], [-6.136, 4.418, 10.18], [-7.615, 7.24, 10.736], [-1.421, 6.904, 10.728], [-4.559, 7.262, 10.803], [0.125, 5.855, 10.872], [-3.094, 5.95, 10.926], [-1.42, 1.357, 10.955], [-9.029, 5.882, 11.022], [0.057, 2.657, 11.053], [-6.08, 6.091, 11.07], [-6.212, 8.677, 11.133], [-2.94, 2.762, 11.164], [-3.439, 8.777, 11.376], [-1.596, 7.181, 12.562], [-6.33, 9.689, 12.811], [-1.583, 1.393, 13.042], [-3.914, 4.508, 13.276], [-3.698, 9.336, 13.307], [-3.282, 2.62, 13.307], [-2.221, 5.641, 13.698], [0.915, 5.294, 13.774], [-3.833, 6.858, 14.133], [-1.758, 3.631, 14.43], [-7.984, 6.962, 14.644], [-0.762, 1.816, 14.989], [-5.21, 10.702, 15.098], [-4.884, 5.192, 15.066], [-0.675, 6.92, 15.722], [-3.236, 7.858, 15.868], [0.09, 3.284, 16.307], [-6.944, 7.485, 16.373], [-6.313, 9.42, 16.337], [-1.958, 4.413, 16.464], [-4.978, 6.924, 16.379], [1.121, 5.043, 16.562], [-4.339, 3.42, 17.336], [-6.64, 4.672, 17.364], [-8.983, 6.301, 17.588], [-2.154, 1.834, 17.635], [-1.374, 6.459, 18.536], [-5.889, 9.426, 18.555], [-4.417, 6.091, 18.353], [0.07, 3.119, 18.602], [-2.938, 8.92, 19.629], [1.604, 5.981, 19.754], [-2.83, 3.587, 19.691], [-7.28, 6.431, 19.637], [-5.099, 7.669, 20.719], [-0.643, 4.837, 20.82], [-2.905, 6.252, 20.839], [-7.454, 9.168, 20.821], [-5.138, 4.928, 21.716], [-0.625, 2.158, 21.78], [-5.171, 10.362, 21.764], [-0.665, 7.567, 21.819], [-6.825, 7.432, 22.849], [-2.228, 4.593, 23.101], [-3.702, 7.618, 23.25], [0.904, 5.039, 23.08]]}, "structure_relaxed_in_r2scan": {"lattice_angstrom": [[3.038, 5.808, 0.0], [-9.115, 5.808, 0.0], [2.824, 1.077, 40.494]], "species": ["O", "Ga", "Ga", "Ga", "O", "Ga", "Hf", "Hf", "Hf", "Ga", "Hf", "O", "Hf", "O", "O", "Hf", "Hf", "Ga", "Hf", "O", "O", "O", "O", "O", "O", "O", "Ga", "O", "O", "Ga", "O", "O", "Ga", "Ga", "Ga", "Ga", "Ga", "Ga", "O", "O", "O", "O", "O", "O", "O", "O", "Ga", "Ga", "Ga", "Ga", "Ga", "Ga", "Ga", "Ga", "O", "O", "O", "O", "O", "O", "O", "O", "O", "O", "O", "O", "O", "O", "O", "O", "Ga", "Ga", "Ga", "Ga", "Ga", "Ga", "Ga", "Ga", "O", "O", "O", "O", "O", "O", "O", "O", "Ga", "Ga", "Ga", "Ga", "Ga", "Ga", "Ga", "Ga", "O", "O", "O", "O", "O", "O", "O", "O", "O", "O", "O", "O", "O", "O", "O", "O", "Ga", "Ga", "Ga", "Ga", "Ga", "Ga", "Ga", "Ga", "O", "O", "O", "O", "O", "O", "O", "O", "Ga", "Ga", "Ga", "Ga", "Ga", "Ga", "Ga", "Ga", "O", "O", "O", "O", "O", "O", "O", "O", "O", "O", "O", "O", "O", "O", "O", "Ga", "O", "Ga", "Ga", "Ga", "Ga", "Ga", "Ga", "Ga", "O", "O", "O", "O", "O", "O", "O", "O", "Ga", "Ga", "Ga", "Ga", "Ga", "Ga", "Ga", "O", "O", "Ga", "O", "O", "O", "O", "O", "O", "O", "Ga", "O", "O", "Ga", "Hf", "Hf", "Ga", "O", "O", "O", "Hf", "Hf", "Hf", "Ga", "Hf", "O", "Hf", "O", "Hf", "O", "Hf", "Ga", "Ga", "Ga", "Ga", "Hf", "Hf", "Hf", "Hf", "Hf", "Hf", "Hf", "Hf", "Ga", "Ga", "Ga", "Ga", "Hf", "Hf", "Hf", "Hf", "Hf", "Hf", "Hf", "Hf"], "cartesian_positions_angstrom": [[-5.801, 4.909, -16.244], [0.313, 5.142, -16.376], [-6.388, 9.464, -16.359], [-1.879, 6.695, -16.317], [-3.399, 3.691, -15.978], [-4.263, 7.984, -16.202], [0.355, 2.591, -15.675], [-2.501, 1.85, -15.316], [-4.12, 5.429, -15.158], [-8.47, 5.713, -15.356], [-6.202, 7.605, -14.179], [-5.632, 5.732, -13.66], [-4.149, 10.287, -13.247], [-3.084, 2.673, -13.418], [-2.787, 5.494, -13.536], [1.661, 4.757, -13.422], [-1.691, 7.196, -13.292], [0.137, 1.382, -13.26], [-1.433, 3.96, -13.216], [-0.177, 5.643, -13.074], [-5.935, 9.123, -12.875], [-2.984, 8.68, -12.819], [1.697, 4.4, -11.179], [-4.414, 10.18, -11.072], [-1.522, 7.35, -11.064], [-1.809, 4.288, -11.106], [-0.014, 2.685, -11.009], [-7.452, 7.476, -10.858], [-4.549, 7.491, -10.876], [-6.04, 8.766, -10.852], [-4.572, 4.162, -10.812], [-1.714, 1.668, -10.78], [-3.031, 8.721, -10.798], [-3.122, 2.92, -10.629], [-4.558, 5.843, -10.02], [-7.563, 5.883, -9.969], [1.494, 5.824, -10.028], [-1.548, 5.777, -10.025], [-0.002, 0.058, -8.997], [-0.002, 2.945, -8.996], [-0.041, 5.771, -8.998], [-3.036, 5.855, -8.964], [-6.053, 5.852, -8.936], [-6.055, 8.827, -8.91], [-3.038, 8.704, -8.849], [-3.075, 2.904, -8.757], [1.506, 2.942, -7.923], [-4.569, 8.747, -7.834], [-1.472, 2.92, -7.867], [-4.599, 2.948, -7.755], [-6.082, 11.551, -7.049], [-6.083, 5.764, -7.019], [-0.004, 5.731, -7.042], [-3.035, 5.733, -7.028], [1.511, 4.531, -6.99], [-1.512, 4.519, -6.955], [-4.559, 10.357, -6.949], [-4.568, 4.556, -6.896], [-7.602, 7.175, -6.899], [-1.507, 1.332, -6.885], [-4.564, 7.159, -6.86], [-1.528, 7.131, -6.85], [-3.039, 5.968, -5.031], [0.009, 5.966, -5.04], [-6.091, 5.978, -5.028], [0.0, 0.16, -5.043], [-3.038, 8.578, -4.931], [-3.038, 2.77, -4.931], [-6.076, 8.578, -4.931], [0.0, 2.77, -4.931], [-1.519, 7.369, -4.864], [-1.519, 1.561, -4.864], [-4.557, 7.369, -4.864], [-7.596, 7.369, -4.864], [-3.038, 4.38, -4.054], [0.0, 4.38, -4.054], [-6.076, 4.38, -4.054], [-6.076, 10.188, -4.054], [-1.519, 4.423, -3.02], [1.519, 4.423, -3.02], [-4.557, 4.423, -3.02], [-4.557, 10.231, -3.02], [-1.519, 7.234, -2.931], [-1.519, 1.426, -2.931], [-4.557, 7.234, -2.931], [-7.596, 7.234, -2.931], [0.0, 7.276, -1.897], [0.0, 1.469, -1.897], [-3.038, 7.276, -1.897], [-6.076, 7.276, -1.897], [-1.519, 4.288, -1.087], [1.519, 4.288, -1.087], [-4.557, 4.288, -1.087], [-4.557, 10.096, -1.087], [0.0, 3.079, -1.02], [-6.076, 8.886, -1.02], [-3.038, 3.079, -1.02], [-3.038, 8.886, -1.02], [0.0, 5.69, -0.913], [-6.076, 11.498, -0.913], [-3.038, 5.69, -0.913], [-6.076, 5.69, -0.913], [-1.519, 4.504, 0.913], [1.519, 4.504, 0.913], [-4.557, 4.504, 0.913], [-4.557, 10.312, 0.913], [-1.519, 7.116, 1.02], [-1.519, 1.308, 1.02], [-4.557, 7.116, 1.02], [-7.596, 7.116, 1.02], [0.0, 5.907, 1.087], [0.0, 0.099, 1.087], [-3.038, 5.907, 1.087], [-6.076, 5.907, 1.087], [-1.519, 2.918, 1.897], [1.519, 2.918, 1.897], [-4.557, 2.918, 1.897], [-4.557, 8.726, 1.897], [0.0, 2.961, 2.931], [-6.076, 8.769, 2.931], [-3.038, 2.961, 2.931], [-3.038, 8.769, 2.931], [0.0, 5.772, 3.02], [-6.076, 11.58, 3.02], [-3.038, 5.772, 3.02], [-6.076, 5.772, 3.02], [1.519, 5.814, 4.054], [-7.596, 5.814, 4.054], [-1.519, 5.814, 4.054], [-4.557, 5.814, 4.054], [0.0, 2.826, 4.864], [-6.076, 8.634, 4.864], [-3.038, 2.826, 4.864], [-3.038, 8.634, 4.864], [-7.596, 7.424, 4.931], [-4.557, 7.424, 4.931], [-1.519, 1.616, 4.931], [-1.519, 7.424, 4.931], [1.512, 4.229, 5.04], [-4.551, 10.038, 5.04], [-1.527, 4.232, 5.053], [-4.548, 4.227, 5.049], [-6.064, 8.856, 6.85], [-0.009, 3.045, 6.867], [-3.033, 8.848, 6.867], [-3.043, 3.035, 6.895], [-6.059, 5.639, 6.968], [-6.079, 11.462, 6.964], [-0.009, 5.654, 7.0], [1.516, 4.449, 7.031], [-3.051, 5.635, 7.031], [-4.556, 10.261, 7.043], [-1.522, 4.435, 7.063], [-4.564, 4.416, 7.073], [-6.061, 7.264, 7.801], [-0.016, 1.455, 7.847], [-3.033, 7.269, 7.844], [0.04, 7.256, 7.889], [-7.575, 7.276, 8.829], [-4.559, 7.35, 8.876], [-1.52, 7.348, 8.902], [-1.494, 1.492, 8.931], [1.534, 4.264, 8.949], [-4.554, 10.138, 8.988], [-1.536, 4.321, 9.016], [-4.628, 4.285, 9.059], [-6.085, 10.173, 9.998], [0.025, 4.238, 10.015], [-3.072, 4.302, 10.039], [-6.136, 4.413, 10.124], [-7.618, 7.234, 10.726], [-1.417, 6.995, 10.734], [-4.567, 7.272, 10.774], [0.108, 5.9, 10.806], [-3.08, 5.973, 10.884], [-1.422, 1.374, 10.97], [-9.039, 5.93, 10.958], [0.044, 2.672, 10.975], [-6.069, 6.08, 10.971], [-6.194, 8.622, 11.098], [-2.987, 2.77, 11.109], [-3.419, 8.784, 11.311], [-1.618, 7.218, 12.557], [-6.39, 9.332, 13.05], [-1.602, 1.399, 12.99], [-3.968, 4.508, 13.298], [-3.737, 9.548, 13.193], [-3.303, 2.637, 13.32], [-2.252, 5.653, 13.666], [0.825, 5.291, 13.68], [-3.829, 6.841, 14.164], [-1.798, 3.616, 14.434], [-8.026, 6.938, 14.596], [-0.764, 1.819, 14.95], [-5.14, 10.656, 15.141], [-4.894, 5.196, 15.083], [-0.639, 6.916, 15.68], [-3.205, 7.818, 15.883], [0.139, 3.267, 16.178], [-6.962, 7.476, 16.289], [-6.361, 9.425, 16.302], [-1.94, 4.43, 16.449], [-4.961, 6.948, 16.435], [1.127, 5.023, 16.568], [-4.327, 3.401, 17.332], [-6.62, 4.662, 17.371], [-8.972, 6.34, 17.591], [-2.129, 1.841, 17.595], [-1.339, 6.453, 18.509], [-5.871, 9.439, 18.504], [-4.404, 6.078, 18.366], [0.068, 3.186, 18.573], [-2.892, 8.91, 19.674], [1.612, 5.988, 19.75], [-2.822, 3.55, 19.718], [-7.323, 6.433, 19.702], [-5.103, 7.682, 20.689], [-0.639, 4.836, 20.796], [-2.9, 6.232, 20.801], [-7.451, 9.171, 20.773], [-5.182, 4.968, 21.752], [-0.625, 2.121, 21.758], [-5.182, 10.345, 21.768], [-0.67, 7.581, 21.854], [-6.874, 7.455, 22.815], [-2.181, 4.531, 23.036], [-3.668, 7.676, 23.181], [0.964, 4.961, 23.053]]}}], "notes_on_the_results": {"notes": ["in cell 1 one or more of the contact's atoms have at least four O neighbours, as in their oxide, which the mixed layer's thickness can miss; the barrier is that of this reacted interface", "at electron barriers under 0.31 eV the Fermi level is inside r²SCAN's own conduction band, whose electrons may hold the barrier up", "in its cell the two crystals have mixed, so the interface isn't abrupt: the barrier there is that of the mixed layer found, and not of the contact's own crystal and face, and the interface energy includes the heat of that reaction, as far as this thin cell and short search let it go", "the search could add or remove atoms at the chemical potentials given, as if from a reservoir, and the interface energy includes what that gained; had the two crystals been their only source, with pure elements left over, the same cells would give −1.43 J/m², or less if those elements reacted in turn", "the valence edge is the highest level on the k-mesh, without spin–orbit coupling, so the gap and the hole barrier may be a little over this method's converged values"]}, "run_times": ["structure search with the learned potential PET-MAD (228 atoms): 1,055 s on 16 vCPUs (AMD EPYC).", "r²SCAN relaxation (228 atoms): 558 s on 16 vCPUs (Intel Xeon).", "r²SCAN single point (228 atoms): 1,173 s on 60 vCPUs (Intel Xeon)."]}